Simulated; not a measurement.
{"formula": "Na2MgGeO4", "space_group": "Pc", "property": "Seebeck coefficient against doping and temperature", "of": {"carriers": "holes"}, "method": {"name": "Boltzmann equation at a constant relaxation time, on r²SCAN's bands with spin–orbit coupling", "program": "The DFT code and BoltzTraP2 26.3.1", "known_error": "In our only tests with gaps over 1 eV in r²SCAN, on three oxides and TiCoSb, whose gaps reach 2.2 eV, it fell short of all 14 measured coefficients, typically by a third."}, "notes": ["BoltzTraP2 interpolated the bands from 169 k-points that symmetry leaves distinct, and misses further points near the edges by about 1 meV.", "Each mass is that of one parabolic band with as many holes and the same conductivity or Seebeck coefficient.", "The values without an axis are for grains of all orientations side by side. In so low a symmetry the axes are the conductivity's principal ones, which are found anew at each doping and temperature.", "While one sign of carrier conducts, the coefficient depends on how the relaxation time changes with energy, and not on its length. The second set of values has scattering in proportion to the density of states, which in doped crystals missed measurements by more, nearly always falling short, and sometimes had the wrong sign.", "Doping only moves the Fermi level in the static crystal's bands, which is crude at 10²¹ per cm³. Phonon drag and polarons are left out, and whether the crystal can be so doped or so heated isn't calculated.", "The remaining notes are on the crystal's structure and ground state.", "The gap in r²SCAN is typically 20 to 30% too narrow, by our tests."], "caution": "Some of these results are doubtful; see the notes after them.", "structure": {"cell": {"a": 5.33, "b": 5.625, "c": 8.89, "beta": 126.78}, "sites": [["Na", "2a", 0, 0.1731, 0], ["Na", "2a", 0.2534, 0.3204, 0.7554], ["Mg", "2a", 0.7367, 0.3165, 0.2499], ["Ge", "2a", 0.4853, 0.1833, 0.5027], ["O", "2a", 0.1305, 0.2072, 0.4749], ["O", "2a", 0.4243, 0.2938, 0.2982], ["O", "2a", 0.5942, 0.1187, 0.031], ["O", "2a", 0.7715, 0.3477, 0.704]], "relaxed_in": "r²SCAN", "starting_structure": "a calculated one from the Materials Cloud three-dimensional crystals database, as copied in the data set Massive Atomic Diversity"}, "values": {"net_doping_per_cm3": [1e+18, 1e+19, 1e+20, 1e+21], "seebeck_coefficient_microvolt_per_K": {"300 K": [769, 571, 374, 187], "600 K": [848, 649, 451, 255], "900 K": [886, 688, 489, 292]}, "seebeck_coefficient_with_scattering_by_density_of_states_microvolt_per_K": {"300 K": [680, 482, 287, 111], "600 K": [793, 595, 397, 205], "900 K": [849, 651, 453, 258]}, "seebeck_coefficient_by_axis_microvolt_per_K": {"best conducting": {"300 K": [757, 559, 362, 180], "600 K": [834, 635, 437, 240], "900 K": [868, 670, 472, 273]}, "second": {"300 K": [797, 598, 400, 201], "600 K": [852, 654, 456, 258], "900 K": [887, 688, 490, 292]}, "third": {"300 K": [767, 568, 372, 187], "600 K": [876, 678, 480, 287], "900 K": [920, 722, 524, 327]}}, "conductivity_over_relaxation_time_1e18_per_ohm_m_s": {"300 K": [0.0035, 0.035, 0.34, 3.0], "600 K": [0.002, 0.02, 0.2, 1.9], "900 K": [0.0014, 0.014, 0.14, 1.4]}, "conductivity_over_relaxation_time_by_axis_1e18_per_ohm_m_s": {"best conducting": {"300 K": [0.0057, 0.057, 0.56, 4.8], "600 K": [0.003, 0.03, 0.3, 2.8], "900 K": [0.002, 0.02, 0.2, 1.9]}, "second": {"300 K": [0.0028, 0.028, 0.28, 2.7], "600 K": [0.0018, 0.018, 0.18, 1.7], "900 K": [0.0013, 0.013, 0.13, 1.3]}, "third": {"300 K": [0.0018, 0.018, 0.18, 1.6], "600 K": [0.0012, 0.012, 0.12, 1.1], "900 K": [0.00099, 0.0099, 0.098, 0.97]}}, "fermi_level_below_the_valence_band_top_eV": {"300 K": [-0.17, -0.11, -0.05, 0.02], "600 K": [-0.41, -0.29, -0.17, -0.04], "900 K": [-0.66, -0.48, -0.31, -0.12]}, "conductivity_mass_in_electron_masses": {"300 K": [8.2, 8.2, 8.3, 9.3], "600 K": [14, 14, 14, 15], "900 K": [20, 20, 20, 21]}, "seebeck_mass_in_electron_masses": {"300 K": [8.5, 8.5, 8.5, 8.6], "600 K": [7.8, 7.8, 7.8, 7.6], "900 K": [7.0, 7.0, 7.0, 6.8]}, "highest_power_factor_over_relaxation_time_1e10_W_per_m_K2_s": {"300 K": 11, "600 K": 12, "900 K": 12}, "doping_at_that_power_factor_per_cm3": {"300 K": 1e+21, "600 K": 1e+21, "900 K": 1e+21}, "seebeck_coefficient_at_that_power_factor_microvolt_per_K": {"300 K": 187, "600 K": 255, "900 K": 292}, "gap_of_these_bands_eV": 4.04}, "ground_state": {"method": "r²SCAN", "program": "dft", "energy_above_hull_meV_per_atom": 0, "magnetic_order": "none"}, "notes_on_the_results": {"notes": ["The holes are so heavy that they may hop rather than move in bands, which the calculation assumes.", "The bands have a gap of 4.04 eV, against a gap of 4.04 eV without spin–orbit coupling.", "Within 0.3 eV of their top, the valence bands have maxima at the zone-boundary point k = (0.5, 0, 0) (one valley), at the zone-boundary point k = (0.5, 0, 0) (one valley, 0.03 eV lower), at the zone-boundary point k = (0, 0.5, 0.5) (one valley, 0.12 eV lower), at a point near k = (0.17, 0.5, −0.28) (2 valleys, 0.16 eV lower) and further off at other points. Here k is in the reciprocal axes of the conventional cell. Valleys with a barrier of under 15 meV between them count as one.", "The highest power factor is sought among the dopings of 10¹⁷ to 10²¹ per cm³ that give the coefficient the carriers' own sign, and leave the Fermi level within 0.5 eV of the gap. At 300, 600 and 900 K it is still rising at one of those limits."]}, "run_times": {"this_property": ["r²SCAN+SOC single point with band energies, 3 runs (16 atoms, 48 k-points): from 24 s (bands at 46 k-points) to 36 s (bands at 100 k-points) on 16 vCPUs (AMD EPYC), summing to 89 s.", "BoltzTraP2, band interpolation and Boltzmann transport (16 atoms, 28 bands, 169 irreducible k-points): 9 s on 4 vCPUs (Intel Xeon).", "BoltzTraP2, band interpolation and search for valleys (16 atoms, 28 bands, 169 irreducible k-points): 3 s on 4 vCPUs (Intel Xeon).", "Together these used 25 vCPU-minutes."]}}